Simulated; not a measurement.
{"formula": "Rb2IrBr2Cl4", "space_group": "I4/mmm", "property": "magnetic ground state among collinear orders", "method": {"name": "r²SCAN+rVV10", "program": "The DFT code, and the DFT code for spin–orbit coupling, in r²SCAN's locally collinear form", "known_error": "On oxides and halides that come out as metals without a U in our tests, it told rightly whether a magnet has a net moment or is an antiferromagnet in 25 of 44, and gave moments to 32 of 38 that have no magnetic order. Its competing phases and elements may have used any of our builds. Put on one zero, their energies agreed within 0.13 meV per atom in nine of ten, but about one magnetic run in fifty ended in another state."}, "notes": ["The moments are spins alone, and a site's is that within a sphere whose radius is about 0.4 of its atom's shortest bond. That holds only a third to three quarters of a 4d or 5d ion's spin.", "The values with spin–orbit coupling rest on a further run, with no atom moved and the spins started along c. All the others leave it out.", "Without a U, r²SCAN+rVV10 can turn an insulating oxide or halide with moments into a metal.", "The magnetic orders were compared without spin–orbit coupling, which is strong on Ir, and can change which is lowest.", "r²SCAN+rVV10 can give a metal moments that are too large, or that the real one lacks, and can choose the wrong order."], "caution": "Some of these results are doubtful; see the notes after them.", "structure": {"cell": {"a": 7.179, "c": 9.563}, "sites": [["Rb", "4d", 0, 0.5, 0.25], ["Ir", "2a", 0, 0, 0], ["Br", "4e", 0, 0, 0.2571], ["Cl", "8h", 0.2304, 0.2304, 0]], "relaxed_in": "r²SCAN+rVV10", "starting_structure": "a calculated one, made by putting other elements into a structure from the Materials Project or the Crystallography Open Database and relaxing it with the learned potential PET-OMat"}, "values": {"magnetic_order": "ferromagnetic", "kind_of_order_is_decided_in_this_method": true, "net_moment_μB_per_formula_unit": 1.0, "magnetisation_T": 0.047, "site_moments_μB": {"Ir": 0.5, "Br": 0.07, "Cl": 0.03}, "spin_polarisation_at_fermi_level_percent": -100, "whole_band_gap_of_the_insulating_spin_eV": 2.02, "with_spin_orbit": {"sizes_of_spin_moments_μB": {"Ir": 0.2}, "net_spin_moment_μB_per_formula_unit": 0.42}, "without_it_on_the_same_k_points": {"sizes_of_spin_moments_μB": {"Ir": 0.51}, "net_spin_moment_μB_per_formula_unit": 1.0}, "list_of_orders": [{"order": "parallel spins", "energy_meV_per_magnetic_atom": 0}, {"order": "spins opposed in 1/4 of the Ir–Ir pairs at 6.95 Å and 1/4 at 7.00 Å", "energy_meV_per_magnetic_atom": 3.4}, {"order": "spins opposed in half of the Ir–Ir pairs at 6.95 Å and half at 7.00 Å", "energy_meV_per_magnetic_atom": 7.0}, {"order": "spins opposed in all of the Ir–Ir pairs at 6.95 Å and none at 7.00 Å", "energy_meV_per_magnetic_atom": 28}]}, "ground_state": {"method": "r²SCAN+rVV10", "program": "The DFT code, and the DFT code for spin–orbit coupling, in r²SCAN's locally collinear form", "energy_above_hull_meV_per_atom": 3}, "notes_on_the_results": {"notes": ["By their coarse meshes of k-points, the list's energies can be several meV off.", "The polarisation is averaged over about 0.1 eV, and is negative since it favours the minority spin.", "The crystal's relaxation began in space group Fmmm with 9 atoms in the primitive cell, and ended within 0.03 Å of the higher symmetry of space group I4/mmm.", "This is the lowest state found from 11 collinear starts. The list's distances and energies, per Ir, are from rougher runs with fewer k-points, on the structure relaxed from parallel spins. An order that turns over less often, as with two layers up and two down, or unevenly, as with one spin in four, lies closer to parallel spins, at +3.4 meV per Ir in the rougher runs, but isn't counted as the best other state. The list leaves out further states, from +30 up.", "It is a half-metal, with its gap in the majority spin.", "Spin–orbit coupling takes the ground state's density of states at the Fermi level from 0.57 to 0.07 per eV per atom. So large a change may come from a sharp peak, and is then unreliable. The states vary steeply with energy near the Fermi level, so their average can be far from the density at that level itself.", "With spin–orbit coupling, Ir's spin density can point many ways within each atom, and r²SCAN has no unique form for that. The run with it takes the locally collinear form, which follows the spin's direction at each point. The gap and Ir's spin can depend strongly on that choice, and on the code. The projected form, which is the DFT code's default and takes only the spin along one axis, tends to give narrower gaps, and the multicollinear form wider ones. None is known to be the most accurate.", "The integral of the spin density's size, whatever its direction, is 1.06 μB per formula unit with the coupling and 1.07 without it."]}}